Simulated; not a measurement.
{"property": "formation energy and charge levels of a defect in a 2D semiconductor or insulator", "host": "monolayer GaSe (GaSe type)", "formula": "GaSe", "defect": "an adatom of Sb", "symbol": "Sb_ad", "series": ["Adatoms on monolayer GaSe, with what is put in changing", "Monolayers with Sb as an adatom, with the host changing"], "method": "Plane-wave PAW DFT in our DFT code, on a free-standing monolayer that repeats only in its plane, with no symmetry and no vibrations. r²SCAN+rVV10 made 101 rough relaxations in a cell of 48 sites at one k-point, from different sites, remade bonds, random moves and net spins, and from the lowest neutral shapes among 120 relaxations in the learned potential PET-MAD and in another. r²SCAN+rVV10 relaxed the lowest few at each charge in the main cell of 144 sites at Γ, and HSE06, which has no dispersion here, relaxed the lowest few of those, and each charge's shape at the next. r²SCAN+rVV10 also tried HSE06's lowest. rev-vdW-DF2 relaxed only r²SCAN+rVV10's lowest, or failing that HSE06's. Each of these three functionals has its own lattice, which is held. Forces were brought under 0.025 eV/Å. The charges from −2 to +2 were tried. The screened hybrid is a single point on HSE06's structure. It is r²SCAN with a share of exact exchange that follows the sheet's calculated screening, from 13% at short range to 100% at long range. Spin–orbit coupling is only in the values that name it, which are single points with any moment along the normal. Each listed charge's lowest state in the main cell was tested by our DFT code's search for lower electronic states. A charged cell is corrected to a lone defect by our own form of the dielectric-slab correction (after Komsa and others, Phys. Rev. X 4, 031044), with r²SCAN+rVV10's static polarisabilities and the far atoms' potentials.", "lab_check_and_known_error": "This kind missed its lab check for levels, sites and ionisation energies, and passed it for the type of doping. The levels were measured by tunnelling in Mo and W dichalcogenides on substrates, while these sheets are free, and are themselves uncertain by 0.1 to 0.35 eV. With spin–orbit shifts added, HSE06's one-electron levels missed 21 measured depths by 0.30 eV on average (14% of the gap, against a mark of 10%), mostly by being shallower, and ordered 87% of clearly different pairs rightly. Its charge transition levels missed 12 by 0.29 eV (15%), the screened hybrid's by 0.27 (14%), and both ordered only 55% rightly. HSE06 had the measured type of doping in 24 of 26 cases, and the site, shape or spin in 10 of 14, some of them measured on thicker crystals, and two hosts' ionisation energies missed by 3% on average. Before doubtful measurements were set aside those were 25 of 29, 10 of 15 and, for three hosts, 6%. No formation energy was checked against a measurement. In r²SCAN+rVV10, and mostly in Mo and W dichalcogenides, a cell about twice as large moved formation energies and levels by 0.02 eV on average (under 1% of the mean energy or gap), though a shallow carrier's can move by 0.2. In that functional VASP repeated 49 formation energies to 0.02 eV on average (0.7% of their mean size), and 99 levels to under 0.01 eV (0.3% of the gap). In 59 cases from across this kind, a search with three times the starts found an HSE06 state that was over 0.1 eV lower (4% of a typical gap) at 10 of 195 charges, by up to 0.85 eV, though at none in a Mo or W dichalcogenide.", "definitions": "A defect counts as named while its guests stay near their sites and no other atom leaves its own by most of a bond. Other defects of the same atoms, such as swaps, weren't searched in full. Charge transition levels are thermodynamic, between the lowest shapes and spins found at each charge, and include the weakly screened energy of charging a sheet in vacuum. Of the band gaps, only the screened hybrid's and G₀W₀'s have that energy too, so a level just beyond another method's edge (a negative depth) can be inside a free sheet's gap. The screened hybrid's depths can be a few tenths of an eV too large, as its gap is mostly wider than G₀W₀'s and lacks spin–orbit coupling. A substrate or a dielectric would narrow the gap, and make donors and acceptors shallower. A carrier spreads over the cell if its mean weight on the outer half of the atoms is over 60% of that on all. A charge that is only such a carrier isn't counted, and a method that doesn't hold a charge has no value for its levels. A defect that is positive at mid-gap acts as a donor, and one that is negative as an acceptor, while a neutral one may still be a deep trap. There two charges are given where a level lies within 0.1 eV, and a neutral defect's spread carrier counts as given up. The screening length is 2π times the in-plane polarisability. One-electron levels are Kohn–Sham eigenvalues above that method's valence band, aligned by the far atoms with no charge correction. They're among the ten bands on either side of the last filled one, less those that spread over the cell. Without spin or spin–orbit coupling each holds two electrons. HSE06's solid reservoirs have r²SCAN+rVV10's cells, which are scaled to its own minimum unless they hold layers, chains or molecules. In a limit that is rich in one of the host's elements, the monolayer sets the other's, and no further compound is considered. A method in which the monolayer is unstable against its elements has no such limits. Heights count from the bent sheet, and nearest atoms are in Å from the defect's middle, with z along the normal. Moments are Hirshfeld's. A small v is a vacancy.", "notes": ["Sb_ad(0) is counted, in r²SCAN+rVV10 and the runs that start from it, with another shape. There: One Sb lies 3.13 Å beyond the sheet's outer plane of atoms, in a hollow, with 3 Se at 3.82 Å. No covalent bond's length joins the Sb to the sheet.", "In r²SCAN+rVV10 the level to the charge -2 lies well inside the conduction band, and isn't listed.", "In HSE06 the charge -1 is stable over less than 0.15 eV, which is within the method's error."], "host_values": {"lattice_constants_Å": {"HSE06": [3.776], "r²SCAN+rVV10": [3.751], "rev-vdW-DF2": [3.793]}, "bonds_in_HSE06_Å": {"Ga–Ga": [2.46], "Ga–Se": [2.47]}, "band_gap_eV": {"HSE06": 2.85, "screened hybrid": 3.74, "r²SCAN+rVV10": 2.59, "rev-vdW-DF2": 1.86, "r²SCAN+rVV10 with spin–orbit coupling": 2.57, "G₀W₀ from r²SCAN, on HSE06's structure": 3.68}, "valence_band_from_the_vacuum_eV": {"HSE06": -6.31, "screened hybrid": -6.79, "r²SCAN+rVV10": -6.08, "rev-vdW-DF2": -6.02, "r²SCAN+rVV10 with spin–orbit coupling": -6.06}, "static_screening_length_in_r²SCAN+rVV10_Å": 37.5, "carriers_trapped_by_the_perfect_sheet": {"about": "In the same cells and methods, the sheet with no defect was searched for a pair of holes or of electrons that traps itself, from joined atoms and broken bonds, and in HSE06 for a single carrier, from a few distortions. A positive depth means that they are lower trapped than in the band, and a negative one that the state is metastable. No barrier to trapping was calculated, and none of this was checked against a measurement.", "states": [{"carriers": "two electrons", "structure_in_HSE06": "One Ga lies 0.44 Å inwards and 0.91 Å sideways from a site of Ga, with 2 Ga at 2.42 and 2.65 Å and 2 Se at 2.49 Å. From it, that site's other neighbours are 1 Se at 3.48 Å. One Ga lies 0.45 Å inwards and 0.92 Å sideways from a site of Ga, with 2 Ga at 2.42 and 2.65 Å and 2 Se at 2.48 and 2.50 Å. From it, that site's other neighbours are 1 Se at 3.50 Å. Those two sites are 4.51 Å apart.", "transition": "(0/-2)", "below_the_conduction_band_eV": {"HSE06": -0.55, "screened hybrid": -0.11, "r²SCAN+rVV10": -0.57}}, {"carriers": "a hole", "structure_in_HSE06": "No bond is made or broken. The largest moment is 0.08 μB, on Se.", "transition": "(+1/0)", "above_the_valence_band_eV": {"HSE06": -0.27, "screened hybrid": 0.17}}, {"carriers": "two holes", "structure_in_HSE06": "Of the host's atoms, these have drawn apart: Ga–Ga from 2.46 to 4.26 Å.", "transition": "(+2/0)", "above_the_valence_band_eV": {"HSE06": -0.57, "screened hybrid": -0.21, "r²SCAN+rVV10": -0.91}}]}, "formation_energy_eV_per_formula_unit": {"HSE06": -1.42, "r²SCAN+rVV10": -1.26, "rev-vdW-DF2": -1.06}}, "formation_energy_when_neutral_eV": {"caution": "Some of these results are doubtful; see the notes after them.", "from solid Sb (R-3m)": {"HSE06": 2.46, "r²SCAN+rVV10": 2.59, "rev-vdW-DF2": 2.66}, "notes_on_the_results": {"caution": ["At the charge 0, r²SCAN+rVV10 has another shape or spin than HSE06, and rev-vdW-DF2 starts from that."]}}, "energy_released_as_the_free_neutral_atom_joins_the_sheet_eV": {"HSE06": 0.03, "r²SCAN+rVV10": 0.2, "rev-vdW-DF2": 0.26}, "charge_with_the_Fermi_level_at_mid_gap": {"HSE06": "0", "screened hybrid": "0", "r²SCAN+rVV10": "0", "rev-vdW-DF2": "+1 or 0"}, "charges_stable_within_the_gap": {"HSE06": [1, 0, -1], "screened hybrid": [1, 0, -1]}, "charge_transition_levels": [{"transition": "(+2/+1)", "from_the_vacuum_eV": {"HSE06": -6.83, "screened hybrid": -6.99, "r²SCAN+rVV10": -6.88, "rev-vdW-DF2": -6.66, "r²SCAN+rVV10 with spin–orbit coupling": -6.86}, "above_the_valence_band_eV": {"HSE06": -0.52, "screened hybrid": -0.2, "r²SCAN+rVV10": -0.8, "rev-vdW-DF2": -0.65, "r²SCAN+rVV10 with spin–orbit coupling": -0.8}, "below_the_conduction_band_eV": {"HSE06": 3.37, "screened hybrid": 3.94, "r²SCAN+rVV10": 3.39, "rev-vdW-DF2": 2.51, "r²SCAN+rVV10 with spin–orbit coupling": 3.37}, "notes_on_the_results": {"caution": ["In HSE06 and the screened hybrid the perfect sheet's own level for trapped holes is deeper than this one or within 0.2 eV of it, so in this step the defect holds them little better, if at all."]}}, {"transition": "(+1/0)", "caution": "Some of these results are doubtful; see the notes after them.", "from_the_vacuum_eV": {"HSE06": -5.24, "screened hybrid": -5.29, "r²SCAN+rVV10": -5.18, "rev-vdW-DF2": -5.16, "r²SCAN+rVV10 with spin–orbit coupling": -5.22}, "above_the_valence_band_eV": {"HSE06": 1.07, "screened hybrid": 1.51, "r²SCAN+rVV10": 0.9, "rev-vdW-DF2": 0.86, "r²SCAN+rVV10 with spin–orbit coupling": 0.84}, "below_the_conduction_band_eV": {"HSE06": 1.77, "screened hybrid": 2.23, "r²SCAN+rVV10": 1.69, "rev-vdW-DF2": 1.0, "r²SCAN+rVV10 with spin–orbit coupling": 1.73}, "notes_on_the_results": {"caution": ["At the charge 0, r²SCAN+rVV10 has another shape or spin than HSE06, and rev-vdW-DF2 starts from that."]}}, {"transition": "(0/-1)", "caution": "Some of these results are doubtful; see the notes after them.", "from_the_vacuum_eV": {"HSE06": -3.56, "screened hybrid": -3.53, "r²SCAN+rVV10": -3.55, "rev-vdW-DF2": -4.22, "r²SCAN+rVV10 with spin–orbit coupling": -3.54}, "above_the_valence_band_eV": {"HSE06": 2.75, "screened hybrid": 3.26, "r²SCAN+rVV10": 2.53, "rev-vdW-DF2": 1.8, "r²SCAN+rVV10 with spin–orbit coupling": 2.52}, "below_the_conduction_band_eV": {"HSE06": 0.1, "screened hybrid": 0.48, "r²SCAN+rVV10": 0.06, "rev-vdW-DF2": 0.06, "r²SCAN+rVV10 with spin–orbit coupling": 0.05}, "notes_on_the_results": {"caution": ["At the charge 0, r²SCAN+rVV10 has another shape or spin than HSE06, and rev-vdW-DF2 starts from that. At the charge -1 the same atoms were 1.3 eV lower as another defect, in r²SCAN+rVV10's rough search, which isn't counted."]}}], "agreement_of_the_methods": "HSE06, r²SCAN+rVV10 and rev-vdW-DF2 agree on the sign of the formation energy from the elements, and span 0.20 eV, or 8% of the largest. HSE06, screened hybrid, r²SCAN+rVV10 and rev-vdW-DF2 agree on its charge at mid-gap, though a level lies close to there. From the vacuum, the 4 functionals' (+2/+1) levels span 0.33 eV, or 12% of HSE06's gap. From the vacuum, the 4 functionals' (+1/0) levels span 0.13 eV, or 5% of HSE06's gap. From the vacuum, the 4 functionals' (0/-1) levels span 0.69 eV, or 24% of HSE06's gap.", "states": [{"charge": 2, "method": "HSE06", "net_spin_μB": 1, "structure": "One Sb lies 1.80 Å beyond the sheet's outer plane of atoms, bridging two atoms, with 2 Se at 2.63 Å.", "largest_moments_μB": ["Sb 0.79"], "Bader_charges_e": ["Sb +0.86"], "one_electron_levels_in_the_gap_eV": {"HSE06": ["1.63: up, empty, 36% on Sb, 32% on Ga, 32% on Se", "1.71: up, empty, 45% on Sb, 28% on Se, 27% on Ga", "1.02: down, empty, 66% on Sb, 20% on Se, 14% on Ga", "1.81: down, empty, 35% on Sb, 34% on Ga, 31% on Se", "1.92: down, empty, 43% on Sb, 30% on Ga, 27% on Se"], "r²SCAN+rVV10 with spin–orbit coupling": ["0.58: empty", "1.16 (×2): empty", "1.40: empty", "1.47: empty", "2.44 (×4): empty", "2.48 (×2): empty"]}, "charge_correction_eV": 3.11, "nearest_atoms": ["Sb 0.00 0.00 4.08", "Se 0.89 1.55 2.14", "Se -0.91 -1.56 2.16", "Ga 1.12 -0.67 0.93", "Se 2.84 -1.65 2.32", "Se -2.88 1.65 2.35"]}, {"charge": 1, "method": "HSE06", "net_spin_μB": 2, "structure": "One Sb lies 2.36 Å beyond the sheet's outer plane of atoms, in line with a site of Se along the normal, with 1 Se at 2.60 Å.", "largest_moments_μB": ["Sb 1.78", "Se 0.06"], "Bader_charges_e": ["Sb +0.51"], "one_electron_levels_in_the_gap_eV": {"HSE06": ["2.37: up, empty, 36% on Ga, 34% on Sb, 29% on Se", "1.78 (×2): down, empty, 78% on Sb, 13% on Se, 9% on Ga", "2.63: down, empty, 50% on Ga, 32% on Se, 18% on Sb"], "r²SCAN+rVV10 with spin–orbit coupling": ["1.16: empty", "1.56: empty", "1.99: empty", "2.25: empty"]}, "charge_correction_eV": 0.82, "nearest_atoms": ["Sb 0.00 0.00 4.69", "Se 0.00 0.00 2.10", "Ga 2.06 1.19 1.16", "Ga 0.00 -2.38 1.15", "Ga -2.07 1.19 1.16"], "next_states_found": [{"higher_by_eV": {"HSE06": 0.33}, "net_spin_μB": 0, "structure": "One Sb lies 1.90 Å beyond the sheet's outer plane of atoms, bridging two atoms, with 2 Se at 2.68 Å."}]}, {"charge": 0, "method": "HSE06", "net_spin_μB": 3, "structure": "One Sb lies 3.61 Å beyond the sheet's outer plane of atoms, in a hollow, with 3 Se at 4.22 Å. No covalent bond's length joins the Sb to the sheet.", "largest_moments_μB": ["Sb 2.86"], "Bader_charges_e": ["Sb +0.02"], "one_electron_levels_in_the_gap_eV": {"HSE06": ["0.24 (×2): up, filled, 90% on Sb, 7% on Se", "0.41: up, filled, 71% on Sb, 20% on Se, 10% on Ga"], "r²SCAN+rVV10 with spin–orbit coupling": ["0.17: filled", "0.56 (×2): filled", "2.56: empty"]}, "nearest_atoms": ["Sb 0.00 0.00 5.99", "Se 1.88 1.09 2.38", "Se -0.01 -2.19 2.38", "Se -1.90 1.09 2.38", "Ga 1.88 -1.09 1.23", "Ga -0.01 2.18 1.23", "Ga -1.90 -1.09 1.23"], "next_states_found": [{"higher_by_eV": {"HSE06": 0.35}, "net_spin_μB": 1, "structure": "One Se lies 0.50 Å outwards and 1.10 Å sideways from a site of Se, with 2 Ga at 2.49 Å and 1 Sb at 2.54 Å. From it, that site's other neighbours are 1 Ga at 3.70 Å. One Sb lies 1.45 Å outwards and 1.25 Å sideways from a site of Se, with 1 Se at 2.54 Å and 1 Ga at 2.62 Å. The sheet bends by 0.2 Å across the cell."}, {"higher_by_eV": {"HSE06": 0.38}, "net_spin_μB": 1, "structure": "One Sb lies 2.43 Å beyond the sheet's outer plane of atoms, leaning from its nearest atom, with 1 Se at 2.59 Å."}]}, {"charge": -1, "method": "HSE06", "net_spin_μB": 0, "structure": "One Se lies 0.46 Å outwards and 1.08 Å sideways from a site of Se, with 2 Ga at 2.44 Å and 1 Sb at 2.55 Å. From it, that site's other neighbours are 1 Ga at 3.53 Å. One Sb lies 1.51 Å outwards and 1.26 Å sideways from a site of Se, with 1 Se at 2.55 Å and 1 Ga at 2.57 Å. The sheet bends by 0.3 Å across the cell.", "Bader_charges_e": ["Se -0.72", "Sb -0.01"], "one_electron_levels_in_the_gap_eV": {"HSE06": ["0.06: filled, 64% on Se, 36% on Ga", "0.11: filled, 65% on Se, 35% on Ga", "0.63: filled, 38% on Se, 34% on Ga, 28% on Sb", "1.86: filled, 62% on Sb, 21% on Se, 17% on Ga"], "r²SCAN+rVV10 with spin–orbit coupling": ["0.05 (×2): filled", "0.10 (×2): filled", "0.59 (×2): filled", "1.75 (×2): filled"]}, "charge_correction_eV": 0.75, "nearest_atoms": ["Se 0.88 -0.71 3.04", "Sb -0.84 0.84 4.13", "Ga -1.92 1.06 1.80", "Ga 1.98 0.85 1.52", "Ga 0.06 -2.41 1.50", "Se 2.01 -3.62 2.43", "Se 4.03 -0.17 2.46", "Se -2.14 3.45 2.49", "Se 1.80 3.08 2.59", "Se -4.05 -0.11 2.51", "Ga -1.90 0.97 -0.72", "Se -1.93 -3.40 2.56", "Ga 3.83 -2.36 1.32"]}], "lowest_neutral_shapes_of_the_search": [{"method": "r²SCAN+rVV10, roughly, in the small cell", "above_the_lowest_eV": 0.0, "net_spin_μB": 3, "structure": "One Sb lies 3.17 Å beyond the sheet's outer plane of atoms, in a hollow, with 3 Se at 3.85 Å. No covalent bond's length joins the Sb to the sheet."}, {"method": "r²SCAN+rVV10, roughly, in the small cell", "above_the_lowest_eV": 0.3, "net_spin_μB": 1, "structure": "One Sb lies 2.40 Å beyond the sheet's outer plane of atoms, in line with a site of Se along the normal, with 1 Se at 2.58 Å."}, {"method": "r²SCAN+rVV10, roughly, in the small cell", "above_the_lowest_eV": 0.52, "net_spin_μB": 1, "structure": "One Se lies 0.50 Å outwards and 1.09 Å sideways from a site of Se, with 2 Ga at 2.48 Å and 1 Sb at 2.53 Å. From it, that site's other neighbours are 1 Ga at 3.62 Å. One Sb lies 1.48 Å outwards and 1.24 Å sideways from a site of Se, with 1 Se at 2.53 Å and 1 Ga at 2.61 Å."}], "run_times": ["r²SCAN+rVV10 single point in our DFT code (48 atoms): 17 s on 4 vCPUs (AMD EPYC).", "r²SCAN+rVV10 rough relaxations of the search, up to eight in turn, in our DFT code, 22 runs (49 atoms): 77 to 19,488 s each on 4 vCPUs (AMD EPYC, AMD EPYC 9755, Intel Xeon).", "relaxations with a learned potential, and not DFT (49 atoms): 4 s on one shared H100.", "relaxations with the learned potential PET-MAD, and not DFT (49 atoms): 109 s on 16 vCPUs (AMD EPYC).", "r²SCAN+rVV10 single point in our DFT code, 6 runs (144 to 145 atoms): 64 to 488 s each on 16 vCPUs (AMD EPYC, AMD EPYC 9755, Intel Xeon).", "r²SCAN+rVV10 relaxation in our DFT code, 11 runs (145 atoms): 108 to 1,266 s each on 16 vCPUs (AMD EPYC, AMD EPYC 9755, Intel Xeon).", "HSE06 single point in our DFT code (144 atoms): 14 s on one H200.", "HSE06 relaxation in our DFT code, 11 runs (145 atoms): 16 to 59 s each on one H100.", "HSE06 search for a lower electronic state in our DFT code, 4 runs (145 atoms): 46 to 70 s each on one H100.", "r²SCAN+rVV10 search for a lower electronic state in our DFT code, 4 runs (145 atoms): 648 to 1,015 s each on 16 vCPUs (Intel Xeon).", "screened hybrid single point in our DFT code (144 atoms): 48 s on one H200.", "screened hybrid single point with a search for a lower electronic state in our DFT code, 4 runs (145 atoms): 80 to 172 s each on one H100.", "rev-vdW-DF2 single point in our DFT code (144 atoms): 47 s on 16 vCPUs (AMD EPYC).", "rev-vdW-DF2 relaxation with a search for a lower electronic state in our DFT code, 4 runs (145 atoms): 135 to 773 s each on 16 vCPUs (AMD EPYC, Intel Xeon, Intel Xeon 6975P-C).", "r²SCAN+rVV10 spin–orbit single point in our DFT code (144 atoms): 16 s on one H200.", "r²SCAN+rVV10 spin–orbit single point with a search for a lower electronic state in our DFT code, 4 runs (145 atoms): 17 to 58 s each on one H100."]}